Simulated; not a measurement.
{"formula": "BeCl2", "space_group": "Ibam", "property": "point defect", "of": {"defect": "Se on Cl's site"}, "method": {"name": "r²SCAN+rVV10 supercell at one k-point, searched from several starting structures in PBEsol, corrected for its size, and set against HSE06's band edges", "program": "VASP 6.6.1, with our DFT code for the band edges and the permittivity, and pydefect 0.10.1 for the correction", "known_error": "Twenty-four acceptors' levels were 0.26 eV from measured ones on average, and mostly too deep; formation energies were 0.5 eV off for Schottky and Frenkel pairs, nearly all in halides, and a like calculation of neutral oxygen vacancies was 0.8 eV off."}, "notes": ["Charges from +3 to −1 were calculated, in a supercell of 48 atoms whose images lie 10.4 Å apart. There, at one mean-value k-point, away from Γ, VASP relaxed 15 defect structures with PBEsol, and then, with r²SCAN+rVV10, the best at each charge that the defect held. A relaxation stops, often at its first step in the second functional, once it is predicted to gain under 4 meV more in the first or 8 meV in the second, and that gain is counted. One that runs out of steps may have up to 50 meV left. The size correction (after Kumagai and Oba) uses a static permittivity of 3.0 to 4.8 by axis.", "Only the nearest neighbours are listed, so longer bonds may be left out.", "The remaining notes are on the crystal's structure and ground state.", "A real form can lie above another if it is made at high pressure or temperature. DFT can also misrank two forms, as r²SCAN puts rutile above anatase, and hcp Co above bcc.", "The gap of a halide in r²SCAN+rVV10 is typically 25 to 35% too narrow, by our tests."], "caution": "Some of these results are doubtful; see the notes after them.", "values": {"stable_charges": null, "transition_levels": null, "formation_energy_with_fermi_level_at_valence_band_top_eV": null, "formation_energy_with_fermi_level_in_mid_gap_eV": null}, "structure": {"cell": {"a": 5.155, "b": 9.693, "c": 5.204}, "sites": [["Be", "4a", 0, 0, 0.25], ["Cl", "8j", 0.2129, 0.1135, 0]], "relaxed_in": "r²SCAN+rVV10", "starting_structure": "a measured one from the Crystallography Open Database"}, "ground_state": {"method": "r²SCAN+rVV10", "program": "our DFT code", "energy_above_hull_meV_per_atom": 16, "magnetic_order": "none"}, "notes_on_the_results": {"notes": ["The band edges are HSE06's, by our DFT code, 7.9 eV apart. Aligned by the mean electrostatic potential, HSE06's valence-band top lies 0.63 eV below r²SCAN+rVV10's, and its conduction-band bottom 0.21 eV above r²SCAN+rVV10's, whose gap is 7.01 eV with the supercell's settings. Unless it is said below, a deep level stays put while those edges move, so its depth changes by that edge's shift.", "The defect's levels aren't settled, since at a charge of +3 the whole cell rearranged. Started from the same rearrangement, the perfect supercell gains nothing that matters in PBEsol, so the rearrangement is the defect's own, and reaches too far for this cell.", "The study goes on without counting those runs of the defect, so none of the numbers below is settled. As the Fermi level rises through the gap, the defect's charge goes from +1 to 0, then −1. (+1/0) lies 1.55 eV above the valence-band top and 6.30 eV below the conduction-band bottom. (0/−1) lies 3.88 eV above the valence-band top and 3.97 eV below the conduction-band bottom. A missing state could only deepen the acceptor level.", "At a charge of −1, it has 2 Be at 2.07 Å, where Cl had 2 Be at 2.03 Å, and lies 0.3 Å off the site. At a charge of 0, with one unpaired electron and 82% of the atoms' spin on one Se, it has 2 Be at 2.20 Å, where Cl had 2 Be at 2.03 Å. At a charge of +1, it has 1 Cl at 2.27 Å and 2 Be at 2.32 Å, where Cl had 2 Be at 2.03 Å, and lies 0.6 Å off the site, and one Cl atom has moved 0.8 Å towards the defect's site.", "Formation energy, not settled: 1.29 eV with the Fermi level in mid-gap (−0.21 eV at the valence-band top and −2.63 eV at the conduction-band bottom), under the conditions of growth that favour the defect most, with chemical potentials, counted from the elements at 0 K, of 0.00 eV for Se and −1.59 eV for Cl, in equilibrium with elemental Se and solid BeSe from the Materials Project. Where the energy is below zero, the defect would form until it had moved the Fermi level.", "At a charge of 0 the defect can capture an electron from the conduction-band bottom, which frees 3.97 eV. Its luminescence isn't settled, since its levels aren't, so these numbers are only for information. The atoms then move, by 2.6 amu^½ Å in mass-weighted distance, and give 0.59 eV to phonons, so the emission peaks at 3.39 eV. Of that relaxation, 0.20 eV is the correction for the cell's size, mostly for the ions' polarisation beyond it. The motion and its forces are only those within the cell. By the forces that set off that motion, the phonons' mean energy is 66 meV, and so the Huang–Rhys factor is 8.9. That makes the band 0.46 eV wide at half its height in the cold, and 0.50 eV at 300 K. The two states' parabolas cross 4.9 eV up, which is the classical barrier to capture without light. Any error in HSE06's gap passes into these energies.", "At a charge of +3 at least one starting structure didn't settle, or rearranged the whole cell, and is left out.", "These further numbers aren't settled. Another state at a charge of +3 isn't counted, since the whole cell rearranged. If it is counted, then by r²SCAN+rVV10's own states, at +3, +2, +1, 0 and −1, the uncounted state at a charge of +3 misses being stable by 0.03 eV.", "The remaining notes are on the crystal's structure and ground state.", "The crystal lies 16 meV per atom above another structure of this formula, a measured one (COD 1526854) in space group I4_1/acd."]}, "run_times": {"this_property": ["Our DFT code, r²SCAN single point, 2 runs (6 atoms): 5 s (75 k-points) and 6 s (300 k-points) on 4 vCPUs (AMD EPYC).", "Our DFT code, r²SCAN single point with band energies, 2 runs (6 atoms, 75 k-points): 5 s (bands at 11 k-points) and 6 s (bands at 96 k-points) on 4 vCPUs (AMD EPYC).", "Our DFT code, HSE06 single point with band energies (6 atoms, 48 k-points, bands at 2 k-points): 14 s on 16 vCPUs (Intel Xeon).", "Our DFT code, r²SCAN single point with band energies (6 atoms, 128 k-points, bands at 4 k-points): 6 s on 4 vCPUs (Intel Xeon).", "Our DFT code, r²SCAN DFPT Γ-point phonons, permittivity and Born charges with their ground state (6 atoms, 75 k-points, further k-points of its own for the field's response): 11 s on 4 vCPUs (AMD EPYC).", "pydefect, finite-size charge corrections, 19 runs: 2 to 3 s each on 4 vCPUs (Intel Xeon), summing to 40 s.", "Its runs, timed or not, include those on the perfect crystal, and any on an element, but not those behind its hull of competing phases."]}}